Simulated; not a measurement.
{"material": "HfSSe on Mo₀.₇₅W₀.₂₅Se₂", "family": "stacked monolayers of transition-metal dichalcogenides", "design": {"first": "Mo0.75W0.25Se2", "second": "HfSSe"}, "what": "The band offsets of one monolayer on another. The barrier for an electron is the second sheet's conduction edge less the first's, and for a hole the first's valence edge less the second's. Where a sheet's two faces are of different elements, the one named last faces the other sheet. A polar sheet's free structure may be given either way up. No sheet's stability was tested. Structures are Cartesian, in Å.", "method": "Each free sheet is relaxed in r²SCAN+rVV10 within its structure type, after a rough relaxation in PBEsol. Its band edges against the vacuum are HSE06's, with r²SCAN's shift by spin–orbit coupling. A slightly strained common cell, relaxed in r²SCAN+rVV10, adds the dipole that joining makes. It stands for a twisted or incommensurate stack, on which the spacing and binding depend. The sheets' mixing of states and screening of each other are left out, as are excitons, and an alloy is one ordered cell. All is in VASP, without spin polarisation.", "check_against_measurements": {"summary": "Five measured barriers for electrons, all between dichalcogenides of Mo, W or Pt, were missed by 0.07 eV on average, and the difference between two that share a sheet by 0.13 eV, against 0.29 for predicting no change. Three are differences of excitons' energies that neglect their binding, so are probably too small (Baranowski 2017, Catanzaro 2023, Zhao 2024), one is converted from a valence offset (Li 2021, with Goryca 2019's gaps), and the only one from tunnelling spectra was missed by 0.26 eV (Zhang 2025). No polar sheet, no sheet of Zr, Hf or Pd, and no gap or binding energy was checked.", "properties": {"barrier for electrons": {"bar": "missed, with only five measured junctions and four independent changes, where it asks for six of each (their error in a change was 0.13 eV, against 0.29 for predicting none)", "least_change_taken_as_resolved": "0.3 eV"}}, "failed": {"barrier for holes": "an error in a change of 1.12 eV, against a bar of 0.35 and 1.07 for predicting no change, mostly through three doubtful measurements among nine"}}, "first": {"name": "Mo0.75W0.25Se2", "formula": "Mo3WSe8", "structure_type": "trigonal prisms, with the metals ordered in a 2×2 cell", "edges_against_the_facing_vacuum_eV": {"r2SCAN": {"valence": -5.492, "conduction": -3.923}, "HSE06": {"valence": -5.688, "conduction": -3.773}, "HSE06_with_spin_orbit_shift": {"valence": -5.556, "conduction": -3.78}}, "edges_in_this_cell's_zone": ["K", "K"], "gap_eV": 1.776, "least_direct_gap_eV": 1.776, "vacuum_rise_from_far_to_facing_side_eV": -0.0, "before_relaxing": {"symbols": ["Se", "Mo", "Se", "Se", "Mo", "Se", "Se", "Mo", "Se", "Se", "W", "Se"], "cell": [[6.7072, 0.0, 0.0], [-3.3536, 5.808606, 0.0], [0.0, 0.0, 17.349461]], "positions": [[-0.0, 1.936202, 7.0], [0.0, 0.0, 8.674731], [-0.0, 1.936202, 10.349461], [-1.6768, 4.840505, 7.0], [-1.6768, 2.904303, 8.674731], [-1.6768, 4.840505, 10.349461], [3.3536, 1.936202, 7.0], [3.3536, 0.0, 8.674731], [3.3536, 1.936202, 10.349461], [1.6768, 4.840505, 7.0], [1.6768, 2.904303, 8.674731], [1.6768, 4.840505, 10.349461]]}, "relaxed": {"symbols": ["Se", "Mo", "Se", "Se", "Mo", "Se", "Se", "Mo", "Se", "Se", "W", "Se"], "cell": [[6.615529, 0.0, 0.0], [-3.307764, 5.729216, 0.0], [0.0, 0.0, 17.323961]], "positions": [[0.001049, 1.910344, 7.00189], [-3.303195, 5.726578, 8.661981], [0.001049, 1.910344, 10.322072], [-1.653882, 4.774347, 7.0], [-1.653882, 2.869885, 8.661981], [-1.653882, 4.774347, 10.323961], [3.306716, 1.910344, 7.00189], [-0.00457, 5.726578, 8.661981], [3.306716, 1.910344, 10.322072], [1.653882, 4.773136, 7.00189], [1.653882, 2.864608, 8.661981], [1.653882, 4.773136, 10.322072]]}}, "second": {"name": "HfSSe", "formula": "HfSeS", "structure_type": "octahedra, like CdI₂", "edges_against_the_facing_vacuum_eV": {"r2SCAN": {"valence": -6.143, "conduction": -4.984}, "HSE06": {"valence": -6.394, "conduction": -4.838}, "HSE06_with_spin_orbit_shift": {"valence": -6.246, "conduction": -4.835}}, "edges_in_this_cell's_zone": ["Γ", "M"], "gap_eV": 1.411, "least_direct_gap_eV": 2.289, "vacuum_rise_from_far_to_facing_side_eV": 0.069, "before_relaxing": {"symbols": ["S", "Hf", "Se"], "cell": [[3.6465, 0.0, 0.0], [-1.82325, 3.157962, 0.0], [0.0, 0.0, 17.129279]], "positions": [[-0.0, 2.105308, 7.0], [0.0, 0.0, 8.438812], [1.82325, 1.052654, 10.129279]]}, "relaxed": {"symbols": ["S", "Hf", "Se"], "cell": [[3.689182, 0.0, 0.0], [-1.844591, 3.194925, 0.0], [0.0, 0.0, 16.992775]], "positions": [[-0.0, 2.12995, 7.0], [-0.0, 0.0, 8.385896], [1.844591, 1.064975, 9.992775]]}}, "alignment": "type II, with electrons in HfSSe and holes in Mo₀.₇₅W₀.₂₅Se₂, 0.77 eV apart", "barriers_from_first_into_second_eV": {"electron": -1.002, "hole": 0.637}, "stack": {"principal_strains": [[0.0027, 0.0027], [-0.0026, -0.0026]], "spacing_A": 3.516, "rigid_binding_meV_per_A2": 15.65, "rise_of_second_sheet_by_the_dipole_eV": 0.053, "before_relaxing": {"symbols": ["Se", "Mo", "Se", "Se", "Mo", "Se", "Se", "Mo", "Se", "Se", "W", "Se", "Se", "Mo", "Se", "Se", "Mo", "Se", "Se", "Mo", "Se", "Se", "W", "Se", "Se", "Mo", "Se", "Se", "Mo", "Se", "Se", "Mo", "Se", "Se", "W", "Se", "Se", "Mo", "Se", "Se", "Mo", "Se", "Se", "Mo", "Se", "Se", "W", "Se", "S", "Hf", "Se", "S", "Hf", "Se", "S", "Hf", "Se", "S", "Hf", "Se", "S", "Hf", "Se", "S", "Hf", "Se", "S", "Hf", "Se", "S", "Hf", "Se", "S", "Hf", "Se", "S", "Hf", "Se", "S", "Hf", "Se", "S", "Hf", "Se", "S", "Hf", "Se"], "cell": [[13.266343, 0.0, 0.0], [-6.633171, 11.48899, 0.0], [0.0, 0.0, 23.592736]], "positions": [[0.001052, 1.915439, 7.00189], [-3.312005, 5.74185, 8.661981], [0.001052, 1.915439, 10.322072], [-1.658293, 4.787079, 7.0], [-1.658293, 2.877538, 8.661981], [-1.658293, 4.787079, 10.323961], [3.315534, 1.915439, 7.00189], [-0.004583, 5.74185, 8.661981], [3.315534, 1.915439, 10.322072], [1.658292, 4.785865, 7.00189], [1.658292, 2.872247, 8.661981], [1.658292, 4.785865, 10.322072], [-3.315534, 7.659933, 7.00189], [-6.62859, 11.486344, 8.661981], [-3.315534, 7.659933, 10.322072], [-4.974879, 10.531574, 7.0], [-4.974879, 8.622033, 8.661981], [-4.974879, 10.531574, 10.323961], [-0.001051, 7.659933, 7.00189], [-3.321168, 11.486344, 8.661981], [-0.001051, 7.659933, 10.322072], [-1.658293, 10.53036, 7.00189], [-1.658293, 8.616742, 8.661981], [-1.658293, 10.53036, 10.322072], [6.634223, 1.915439, 7.00189], [3.321167, 5.74185, 8.661981], [6.634223, 1.915439, 10.322072], [4.974879, 4.787079, 7.0], [4.974879, 2.877538, 8.661981], [4.974879, 4.787079, 10.323961], [9.948706, 1.915439, 7.00189], [6.628589, 5.74185, 8.661981], [9.948706, 1.915439, 10.322072], [8.291464, 4.785865, 7.00189], [8.291464, 2.872247, 8.661981], [8.291464, 4.785865, 10.322072], [3.317638, 7.659933, 7.00189], [0.004581, 11.486344, 8.661981], [3.317638, 7.659933, 10.322072], [1.658293, 10.531574, 7.0], [1.658293, 8.622033, 8.661981], [1.658293, 10.531574, 10.323961], [6.63212, 7.659933, 7.00189], [3.312003, 11.486344, 8.661981], [6.63212, 7.659933, 10.322072], [4.974878, 10.53036, 7.00189], [4.974878, 8.616742, 8.661981], [4.974878, 10.53036, 10.322072], [7.453416, 6.061789, 16.592736], [7.96366, 8.123916, 15.20684], [5.922684, 7.534737, 13.599961], [8.473904, 2.526716, 16.592736], [8.984148, 4.588842, 15.20684], [6.943172, 3.999663, 13.599961], [2.86122, 10.480632, 16.592736], [10.004635, 1.053768, 15.20684], [7.96366, 0.464589, 13.599961], [3.881708, 6.945558, 16.592736], [4.391952, 9.007684, 15.20684], [2.350976, 8.418505, 13.599961], [4.902196, 3.410484, 16.592736], [5.41244, 5.472611, 15.20684], [3.371464, 4.883432, 13.599961], [-0.710488, 11.3644, 16.592736], [6.432928, 1.937537, 15.20684], [4.391952, 1.348358, 13.599961], [0.31, 7.829326, 16.592736], [0.820244, 9.891453, 15.20684], [-1.220732, 9.302274, 13.599961], [1.330488, 4.294253, 16.592736], [1.840732, 6.356379, 15.20684], [-0.200244, 5.7672, 13.599961], [2.350976, 0.759179, 16.592736], [2.86122, 2.821305, 15.20684], [0.820244, 2.232126, 13.599961], [-3.261708, 8.713095, 16.592736], [-2.751464, 10.775221, 15.20684], [-4.792439, 10.186042, 13.599961], [-2.24122, 5.178021, 16.592736], [-1.730976, 7.240147, 15.20684], [9.494392, 6.650968, 13.599961], [12.045611, 1.642947, 16.592736], [-0.710488, 3.705074, 15.20684], [10.514879, 3.115895, 13.599961], [6.432928, 9.596863, 16.592736], [0.31, 0.17, 15.20684], [4.902196, 11.069811, 13.599961]]}, "relaxed": {"symbols": ["Se", "Mo", "Se", "Se", "Mo", "Se", "Se", "Mo", "Se", "Se", "W", "Se", "Se", "Mo", "Se", "Se", "Mo", "Se", "Se", "Mo", "Se", "Se", "W", "Se", "Se", "Mo", "Se", "Se", "Mo", "Se", "Se", "Mo", "Se", "Se", "W", "Se", "Se", "Mo", "Se", "Se", "Mo", "Se", "Se", "Mo", "Se", "Se", "W", "Se", "S", "Hf", "Se", "S", "Hf", "Se", "S", "Hf", "Se", "S", "Hf", "Se", "S", "Hf", "Se", "S", "Hf", "Se", "S", "Hf", "Se", "S", "Hf", "Se", "S", "Hf", "Se", "S", "Hf", "Se", "S", "Hf", "Se", "S", "Hf", "Se", "S", "Hf", "Se"], "cell": [[13.266343, 0.0, 0.0], [-6.633171, 11.48899, 0.0], [0.0, 0.0, 23.835432]], "positions": [[0.001051, 1.915466, 7.003106], [-3.311633, 5.742279, 8.661153], [-0.00257, 1.914499, 10.315083], [-1.658639, 4.787294, 7.001124], [-1.659548, 2.878045, 8.660586], [-1.658894, 4.787497, 10.323673], [3.315266, 1.9157, 7.004627], [-0.005187, 5.741672, 8.661965], [3.312686, 1.916774, 10.318533], [1.658353, 4.785699, 7.003823], [1.657192, 2.872551, 8.661593], [1.656452, 4.785267, 10.321717], [-3.31519, 7.660007, 7.003386], [-6.629106, 11.486311, 8.657629], [-3.313856, 7.663515, 10.317493], [-4.975114, 10.53185, 7.0], [-4.973956, 8.623014, 8.658256], [-4.975812, 10.533679, 10.312766], [-0.001216, 7.660079, 7.005134], [-3.321311, 11.487124, 8.659324], [-0.000352, 7.660247, 10.322733], [-1.658077, 10.530364, 7.003469], [-1.657522, 8.617749, 8.662077], [-1.65887, 10.53251, 10.318737], [6.634433, 1.915449, 7.003715], [3.321616, 5.740758, 8.661319], [6.633957, 1.915702, 10.32131], [4.974669, 4.787147, 7.000962], [4.975002, 2.877968, 8.661513], [4.975983, 4.787052, 10.322411], [9.948311, 1.915557, 7.004708], [6.628985, 5.741058, 8.660558], [9.947955, 1.913125, 10.319264], [8.291624, 4.785684, 7.003617], [8.291068, 2.872287, 8.66277], [8.293061, 4.786755, 10.32009], [3.317861, 7.659722, 7.003468], [0.005108, 11.486581, 8.661541], [3.319808, 7.657613, 10.318572], [1.657999, 10.531673, 7.000928], [1.658912, 8.621786, 8.661324], [1.659293, 10.529029, 10.321928], [6.63204, 7.659962, 7.004119], [3.31121, 11.485399, 8.659831], [6.635488, 7.660337, 10.313999], [4.97492, 10.530103, 7.002743], [4.975242, 8.61556, 8.65989], [4.975204, 10.527437, 10.311833], [7.453374, 6.061182, 16.83493], [7.96371, 8.124158, 15.444092], [5.919719, 7.534236, 13.838052], [8.473842, 2.526978, 16.835088], [8.984212, 4.589083, 15.445134], [6.942108, 3.998803, 13.832059], [2.860351, 10.480985, 16.835045], [10.004823, 1.053929, 15.444814], [7.963208, 0.466021, 13.832488], [3.881646, 6.946171, 16.835162], [4.392067, 9.007714, 15.444315], [2.348515, 8.420363, 13.833265], [4.902531, 3.411106, 16.834904], [5.412276, 5.47266, 15.44497], [3.371169, 4.884129, 13.832042], [-0.711455, 11.363928, 16.835051], [6.432997, 1.937435, 15.44573], [4.394564, 1.347741, 13.833988], [0.30907, 7.827991, 16.835114], [0.820362, 9.89132, 15.444733], [-1.220257, 9.299619, 13.83285], [1.331143, 4.295164, 16.834926], [1.840775, 6.356347, 15.444279], [-0.199986, 5.767106, 13.830487], [2.351816, 0.758493, 16.835044], [2.861044, 2.820991, 15.444729], [0.823475, 2.233707, 13.836326], [-3.260308, 8.712322, 16.835068], [-2.751445, 10.775131, 15.444289], [-4.791442, 10.184098, 13.840897], [-2.240815, 5.177275, 16.835079], [-1.730889, 7.240119, 15.444323], [-3.772937, 6.647486, 13.83445], [12.045991, 1.64365, 16.835186], [-0.710542, 3.705058, 15.444267], [10.515873, 3.117475, 13.833193], [6.432181, 9.59751, 16.835432], [0.309908, 0.169952, 15.443851], [4.901746, 11.072806, 13.839968]]}}, "run_times": ["r²SCAN+rVV10 relaxation of a free sheet in VASP, on 5×5 k-points (12 atoms): 1,054 s on 16 vCPUs (AMD EPYC).", "r²SCAN and HSE06 bands of a free sheet in VASP, on 6×6 k-points (12 atoms): 244 s on 60 vCPUs (AMD EPYC).", "r²SCAN bands of a free sheet with spin–orbit coupling in VASP, on 6×6 k-points (12 atoms): 216 s on 60 vCPUs (AMD EPYC).", "r²SCAN+rVV10 relaxation of a free sheet in VASP, on 9×9 k-points (3 atoms): 1,118 s on 16 vCPUs (AMD EPYC).", "r²SCAN and HSE06 bands of a free sheet in VASP, on 12×12 k-points (3 atoms): 145 s on 16 vCPUs (Intel Xeon).", "r²SCAN bands of a free sheet with spin–orbit coupling in VASP, on 24×24 k-points (3 atoms): 318 s on 16 vCPUs (Intel Xeon).", "r²SCAN+rVV10 search for the stack's spacing in VASP, on 2×2 k-points (87 atoms): 2,224 s on 60 vCPUs (AMD EPYC).", "r²SCAN+rVV10 relaxation of the stack in VASP, on 2×2 k-points (87 atoms): 1,449 s on 60 vCPUs (AMD EPYC).", "r²SCAN+rVV10 energy and dipole of the stack in VASP, on 2×2 k-points (87 atoms): 758 s on 60 vCPUs (Intel Xeon).", "r²SCAN+rVV10 energy and dipole of the stack's lower sheet in VASP, on 2×2 k-points (48 atoms): 889 s on 60 vCPUs (Intel Xeon).", "r²SCAN+rVV10 energy and dipole of the stack's upper sheet in VASP, on 2×2 k-points (39 atoms): 665 s on 60 vCPUs (AMD EPYC)."]}